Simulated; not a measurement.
{"formula": "AgSb2O6", "space_group": "C2/m", "property": "dielectric response", "method": {"name": "PBEsol+U (U = 5 eV on Ag) perturbation theory, at 0 K, in its magnetic order", "program": "dft", "known_error": "In our tests of PBEsol on magnetic insulators, nearly all with a U, the electronic permittivity was typically 17% above the measured one (17 crystals, whose mean errors ran from 5 to 40%), and the static one typically 15% off, mostly too high, and at worst by about 43% (19, many measured at room temperature), but no tested crystal had a moment on a 4d or 5d metal."}, "notes": ["The indices and the reflectance, at normal incidence, hold well below the gap and above the vibrations, and the polarisability is by Clausius and Mossotti's relation. A single permittivity is a mean over directions, and the single index and the reflectance follow from the mean electronic permittivity. The principal indices are listed lowest first, and the birefringence is their spread.", "Tensors have x along a and y in the plane of a and b, and a Born tensor is that of the atom at its site's listed position, with a row for each direction of the field. An element's sites are numbered in the structure's order.", "The listed frequencies are harmonic, at Γ and transverse, with each degenerate set given once. Stability away from Γ wasn't calculated.", "The values leave out spin–orbit coupling.", "The remaining notes are on the crystal's structure and ground state.", "r²SCAN can choose the wrong magnetic order, or give one to a crystal that really has none."], "caution": "Some of these results are doubtful; see the notes after them.", "structure": {"cell": {"a": 5.233, "b": 9.238, "c": 4.783, "beta": 95.48}, "sites": [["Ag", "2a", 0, 0, 0], ["Sb", "4h", 0, 0.3312, 0.5], ["O", "4i", 0.3483, 0, 0.2752], ["O", "8j", 0.2029, 0.183, 0.7258]], "relaxed_in": "r²SCAN", "starting_structure": "a calculated one, made by putting other elements into a structure from the Materials Project or the Crystallography Open Database and relaxing it with the learned potential PET-OMat"}, "values": {"static_permittivity": 15.8, "electronic_permittivity": 9.45, "ionic_permittivity": 6.3, "refractive_index": 3.07, "principal_refractive_indices": [2.619, 2.814, 3.686], "birefringence": 1.067, "reflectance_below_the_gap": 0.259, "electronic_polarisability_Å3_per_formula_unit": 20.4, "static_permittivity_tensor": [[17.2, 0, 2.5], [0, 12.9, 0], [2.5, 0, 17.1]], "electronic_permittivity_tensor": [[10.7, 0, 2.8], [0, 6.86, 0], [2.8, 0, 10.8]], "born_charges_e": [{"site": "Ag", "mean": 2.68, "tensor": [[3.11, 0, 0.39], [0, 2.13, 0], [0.47, 0, 2.8]]}, {"site": "Sb", "mean": 4.81, "tensor": [[5.29, 0, 0.4], [0, 5.04, 0], [0.12, 0, 4.1]]}, {"site": "O1", "mean": -2.18, "tensor": [[-2.21, 0, -1.3], [0, -2.23, 0], [-1.13, 0, -2.12]]}, {"site": "O2", "mean": -1.98, "tensor": [[-2.32, 0.25, 0.35], [0.23, -1.94, 0.6], [0.39, 0.48, -1.69]]}], "infrared_active_frequencies_cm-1": [106, 116, 168, 260, 282, 283, 501, 502, 524, 537, 542, 637], "permittivity_that_each_adds": [1.2, 0.34, 0.24, 0.01, 0.58, 0.77, 0.74, 1.36, 0.76, 0.16, 0.14, 0.0], "other_optical_frequencies_cm-1": [118, 213, 214, 286, 291, 312, 501, 505, 566, 612, 614, 630], "highest_polar_longitudinal_frequency_cm-1": 638}, "ground_state": {"method": "r²SCAN", "program": "dft", "energy_above_hull_meV_per_atom": 31, "magnetic_order": "antiferromagnetic", "kind_of_order_is_decided_in_this_method": false}, "notes_on_the_results": {"notes": ["In r²SCAN the gap is under 0.3 eV, so the crystal was relaxed again in PBEsol+U, with a U of 5 eV on Ag. These results are for that crystal, and the structure that is given is the one from which it began. The new cell is 0.6% larger, and its gap on the k-mesh is 0.45 eV.", "The k-mesh may be coarse for the vibrations. It wasn't refined further, since a small error in their forces would change the static permittivity by under 4%.", "The least direct gap is only 0.57 eV in PBEsol+U, whose gaps are usually too narrow, so the electronic permittivity and the figures that grow with it may be too large. In our tests r²SCAN's ε∞ was 7% above measurement in GaAs, but 29% in Cu₂O, whose band edge has d states.", "Of the 6.30 that the ions add to the mean permittivity, 1.36 comes from the vibration at 502 cm⁻¹ (kinetic energy 87% O and 12% Sb), 1.20 from that at 106 cm⁻¹ (74% Ag, 14% Sb and 12% O) and 0.77 from that at 283 cm⁻¹ (89% O and 11% Sb). The polar vibrations' mean frequency, weighted by what each adds and taken over inverse squares, is 193 cm⁻¹.", "The lowest optical vibration's kinetic energy is 74% Ag, 14% Sb and 12% O, and the highest one's 100% O.", "With so narrow a gap the electronic permittivity can be far off.", "The structure's symmetry forbids piezoelectricity.", "A separate calculation in HSE06, on the structure that is given, gave a mean electronic permittivity of 5.09. HSE06 was usually the nearer to measurement in our tests on magnets, so this record's electronic permittivity and indices may be too high by more than its known error says. But with so narrow a gap HSE06's can be far off too.", "The remaining notes are on the crystal's structure and ground state.", "The crystal's relaxation began in space group P-31m with 9 atoms in the primitive cell, and didn't keep that symmetry.", "The magnetic order is undecided, since the states that were compared may fill their orbitals differently.", "Against the structure on which the magnetic orders were first compared, the lowest one's relaxation strains the crystal by up to 5.1% and shifts atoms by up to 0.11 Å.", "Without a U, the gap in r²SCAN of a compound with moments on an open d shell can be several times too narrow."]}, "run_times": {"this_property": ["PBEsol+U single point, 4 runs (18 atoms, spin-polarised): from 7 s (24 k-points, light settings) to 15 s (45 k-points) on 4 vCPUs (AMD EPYC), summing to 41 s.", "PBEsol+U single point, 2 runs (18 atoms, spin-polarised): 13 s (192 k-points) and 13 s (175 k-points) on 16 vCPUs (AMD EPYC).", "PBEsol+U search for the lowest filling of the orbitals, 2 runs (18 atoms, 12 k-points, spin-polarised, light settings): 5 to 7 s each on 4 vCPUs (AMD EPYC).", "PBEsol+U relaxation (18 atoms, 90 k-points, spin-polarised, 7 steps): 15 s on 16 vCPUs (AMD EPYC).", "PBEsol+U single point with band energies, 3 runs (18 atoms, 175 k-points, spin-polarised): from 10 s (bands at 17 k-points) to 24 s (bands at 175 k-points) on 16 vCPUs (AMD EPYC), summing to 49 s.", "PBEsol+U DFPT Γ-point phonons, permittivity and Born charges with their ground state (18 atoms, 175 k-points, further k-points of its own for the field's response, spin-polarised): 2.7 min on 16 vCPUs (AMD EPYC).", "Together these used 71 vCPU-minutes."]}}